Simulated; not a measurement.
{"formula": "LiYPtGe", "space_group": "F-43m", "property": "relaxed structure and formation energy", "method": {"name": "r²SCAN", "program": "our DFT code", "known_error": "On alloys and other crystals with few anions or none in our tests, it missed measured formation enthalpies by 0.05 eV per atom and volumes by 1.5% on average. Its competing phases and elements may have used any of our builds. Put on one zero, their energies agreed within 0.13 meV per atom in nine of ten, but about one magnetic run in fifty ended in another state."}, "notes": ["A learned potential took the relaxation's first steps, and DFT finished it. No distortion of lower symmetry was looked for, except any that an order of spins or orbitals brings, so the crystal may be unstable against one.", "The values with spin–orbit coupling rest on a further run, with no atom moved. All the others leave it out. In our tests on six compounds, our DFT code and VASP differed by 0.01 eV per atom on average in the coupling's effect on the formation energy.", "The hull is built from a list of measured and predicted phases of these elements, in the same method. Most of those were relaxed by a learned potential and then loosely by DFT, which in a few left the potential's cell as it was.", "In our tests the cohesive energies of 22 transition metals missed by 0.4 eV per atom on average, and a compound carries its elements' errors in proportion.", "Our list of phases has no other structure of this formula, so none was compared.", "In an intermetallic compound, boride, carbide or silicide of a transition metal, the gap in r²SCAN can be too wide as well as too narrow."], "values": {"formation_energy_eV_per_atom": -0.893, "energy_above_hull_meV_per_atom": 80, "cohesive_energy_eV_per_atom": 4.71, "band_gap_eV": 0.78, "gap_is_direct": false, "least_direct_gap_eV": 0.92, "density_g_per_cm3": 8.78, "volume_Å3_per_atom": 17.19, "magnetic_order": "none", "formation_energy_with_spin_orbit_eV_per_atom": -0.882, "band_gap_with_spin_orbit_eV": 0.76, "least_direct_gap_with_spin_orbit_eV": 0.76, "dimensions_of_bonding": 3, "is_polar": false, "nearest_neighbours_Å": {"Li–Ge": 2.82, "Li–Y": 2.82, "Y–Pt": 2.82}, "neighbours": {"Li": "4 Ge at 2.82 Å, 4 Y at 2.82 Å and 6 Pt at 3.25 Å", "Y": "4 Li at 2.82 Å, 4 Pt at 2.82 Å and 6 Ge at 3.25 Å", "Pt": "4 Y at 2.82 Å, 4 Ge at 2.82 Å and 6 Li at 3.25 Å", "Ge": "4 Li at 2.82 Å, 4 Pt at 2.82 Å and 6 Y at 3.25 Å"}, "lowest_mixture_of_other_formulas": [{"formula": "YPtGe", "space_group": "Pmmn", "share_of_atoms": 0.55, "formation_energy_eV_per_atom": -1.237, "structure_is_by_analogy": true}, {"formula": "Li15Ge4", "space_group": "I-43d", "share_of_atoms": 0.317, "formation_energy_eV_per_atom": -0.357, "structure_is_from": "the Materials Project"}, {"formula": "YPt", "space_group": "Pnma", "share_of_atoms": 0.133, "formation_energy_eV_per_atom": -1.351, "structure_is_from": "the Materials Project"}], "energy_above_that_mixture_meV_per_atom": 80}, "structure": {"cell": {"a": 6.504}, "sites": [["Li", "4a", 0, 0, 0], ["Y", "4c", 0.25, 0.25, 0.25], ["Pt", "4b", 0.5, 0.5, 0.5], ["Ge", "4d", 0.75, 0.75, 0.75]], "relaxed_in": "r²SCAN", "before_relaxation": {"source": "a calculated one from the Open Quantum Materials Database", "space_group": "F-43m", "cell": {"a": 6.529}, "sites": [["Li", "4a", 0, 0, 0], ["Y", "4c", 0.25, 0.25, 0.25], ["Pt", "4b", 0.5, 0.5, 0.5], ["Ge", "4d", 0.75, 0.75, 0.75]]}}, "notes_on_the_results": {"notes": ["The formation energy is relative to bcc Li, hcp Y (ferromagnetic in r²SCAN, unlike the real metal; the moments lower that metal by about 40 meV per Y atom), fcc Pt and diamond Ge.", "No moments survive from a start with parallel spins.", "The band gap is indirect, from a point near k = (0.21, 0.21, 0) to Γ. At their nearest, the two edges' k-points lie 0.28 Å⁻¹ apart. The least direct gap lies at Γ. Here k is in the reciprocal axes of the conventional cell."]}, "run_times": {"relaxation_and_ground_state": ["The learned potential PET-MAD, first guess at the structure, which DFT may not use (4 atoms): 15 s on 4 vCPUs (AMD EPYC).", "Our DFT code, r²SCAN single point, 3 runs (4 atoms): from 5 s (8×8×8 k-mesh) to 9 s (5×5×5 k-mesh, spin-polarised) on 4 vCPUs (Intel Xeon), summing to 19 s.", "Our DFT code, r²SCAN relaxation (4 atoms, 7×7×7 k-mesh, 4 steps): 7 s on 4 vCPUs (Intel Xeon).", "Our DFT code, r²SCAN single point with band energies, 3 runs (4 atoms, 7×7×7 k-mesh): from 6 s (bands at 15 k-points) to 9 s (bands at 73 k-points) on 4 vCPUs (Intel Xeon), summing to 21 s.", "Our DFT code, r²SCAN+SOC single point with band energies (4 atoms, 6×6×6 k-mesh, bands at 9 k-points): 7 s on 4 vCPUs (Intel Xeon).", "Together these used 4.6 vCPU-minutes."]}}